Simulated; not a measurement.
{"formula": "Cs2PdSeS", "space_group": "Imm2", "property": "band gap", "method": {"name": "HSE06, without phonons or spin–orbit coupling, but for the values that name the coupling", "program": "dft", "known_error": "In our tests on nine compounds of Pd, Pt or Ir without moments, none an oxide, fluoride or chloride, HSE06 missed the measured gap by 0.3 eV on average, either way."}, "notes": ["HSE06's band edges were sought on its k-mesh, at points where the ground state's bands lie at or near their edges, and where its own levels pointed to a narrower gap. So a place that symmetry doesn't fix is usually taken from those bands, and is only rough.", "Coordinates of k are in the reciprocal axes of the conventional cell."], "structure": {"cell": {"a": 3.763, "b": 10.495, "c": 7.627}, "sites": [["Cs", "4d", 0, 0.1915, 0], ["Pd", "2a", 0, 0, 0.4805], ["Se", "2b", 0, 0.5, 0.1949], ["S", "2b", 0, 0.5, 0.7835]], "relaxed_in": "r²SCAN+rVV10", "starting_structure": "a calculated one from the Open Quantum Materials Database"}, "values": {"band_gap_eV": 2.04, "gap_type": "indirect", "valence_top_at": "Γ", "conduction_bottom_at": "near k = (0.3, 0, 0.54)", "least_direct_gap_eV": 2.51, "least_direct_gap_at": "zone-boundary point k = (0.5, 0.5, 0.5)", "band_gap_with_spin_orbit_eV": 2.01}, "ground_state": {"method": "r²SCAN+rVV10", "program": "dft", "energy_above_hull_meV_per_atom": 5, "band_gap_eV": 1.17, "magnetic_order": "none"}, "notes_on_the_results": {"notes": ["The gap with spin–orbit coupling is HSE06's, less the 0.03 eV that the coupling takes from the gap in r²SCAN on this structure."]}, "run_times": {"this_property": ["HSE06 single point with band energies (5 atoms, 135 k-points, bands at 8 k-points): 11 s on 16 vCPUs (AMD EPYC).", "r²SCAN single point, 2 runs (5 atoms): 5 s (72 k-points) and 9 s (288 k-points) on 4 vCPUs (Intel Xeon).", "r²SCAN single point with band energies, 2 runs (5 atoms, 72 k-points): 5 s (bands at 32 k-points) and 10 s (bands at 94 k-points) on 4 vCPUs.", "r²SCAN+SOC single point with band energies (5 atoms, 72 k-points, with a search for the band edges over many further k-points): 13 s on 16 vCPUs (Intel Xeon).", "Together these used 8.3 vCPU-minutes.", "Of these, the runs added for a study of the band edges with spin–orbit coupling (methods run: r²SCAN, r²SCAN+SOC) used 5.4 vCPU-minutes.", "A calculation may also rest on runs that weren't added for it."]}}